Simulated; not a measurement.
{"formula": "Zr3C2N", "space_group": "C2/c", "property": "relaxed structure and formation energy", "method": {"name": "r²SCAN", "program": "dft", "known_error": "On alloys and other crystals with few anions or none in our tests, it missed measured formation enthalpies by 0.05 eV per atom and volumes by 1.5% on average. Its competing phases and elements may have used any of our builds. Put on one zero, their energies agreed within 0.13 meV per atom in nine of ten, but about one magnetic run in fifty ended in another state."}, "notes": ["A learned potential took the relaxation's first steps, and DFT finished it. No distortion of lower symmetry was looked for, except any that an order of spins or orbitals brings, so the crystal may be unstable against one.", "The hull is built from a list of measured and predicted phases of these elements, in the same method. Most of those were relaxed by a learned potential and then loosely by DFT, which in a few left the potential's cell as it was.", "In our tests the cohesive energies of 22 transition metals missed by 0.4 eV per atom on average, and a compound carries its elements' errors in proportion.", "The states at the Fermi level are averaged over about 0.1 eV.", "A label such as Zr1 counts that element's sites, in the structure's order.", "The formation energy is relative to ω-Zr (lower in r²SCAN than its usual form), graphite and N₂ molecules.", "Our list of phases has no other structure of this formula, so none was compared."], "structure": {"cell": {"a": 5.722, "b": 9.904, "c": 5.723, "beta": 109.52}, "sites": [["Zr", "4c", 0.25, 0.25, 0], ["Zr", "8f", 0.249, 0.0837, 0.5009], ["C", "4e", 0, 0.2498, 0.25], ["C", "4e", 0, 0.9164, 0.25], ["N", "4e", 0, 0.5843, 0.25]], "relaxed_in": "r²SCAN", "before_relaxation": {"source": "a calculated one from the Alexandria database", "space_group": "C2/c", "cell": {"a": 5.743, "b": 9.956, "c": 5.746, "beta": 109.53}, "sites": [["Zr", "4c", 0.25, 0.25, 0], ["Zr", "8f", 0.2489, 0.0838, 0.5007], ["C", "4e", 0, 0.2496, 0.25], ["C", "4e", 0, 0.9164, 0.25], ["N", "4e", 0, 0.5845, 0.25]]}}, "values": {"formation_energy_eV_per_atom": -1.371, "energy_above_hull_meV_per_atom": 0, "cohesive_energy_eV_per_atom": 7.55, "band_gap_eV": 0.0, "states_at_fermi_level_per_eV_per_atom": 0.2, "unenhanced_sommerfeld_coefficient_mJ_per_K2_per_mol_of_atoms": 0.47, "density_g_per_cm3": 6.77, "volume_Å3_per_atom": 12.74, "magnetic_order": "none", "dimensions_of_bonding": 3, "is_polar": false, "nearest_neighbours_Å": {"Zr–C": 2.33, "Zr–N": 2.33}, "neighbours": {"Zr1": "2 N at 2.33 Å, 4 C (2 at 2.33 and 2 at 2.34 Å) and 12 Zr (2 at 3.29, 4 at 3.30 and 6 at 3.31 Å) [ZrN₂C₄ octahedron]", "Zr2": "4 C (3 at 2.33 and 1 at 2.34 Å), 2 N at 2.34 and 2.35 Å and 12 Zr at 3.29 to 3.32 Å [ZrC₄N₂ octahedron]", "C1": "6 Zr (4 at 2.33 and 2 at 2.34 Å)", "C2": "6 Zr (4 at 2.33 and 2 at 2.34 Å)", "N": "6 Zr (2 at 2.33, 2 at 2.34 and 2 at 2.35 Å)"}, "lowest_mixture_of_other_formulas": [{"formula": "Zr4C3N", "space_group": "Pm-3m", "share_of_atoms": 0.667, "formation_energy_eV_per_atom": -1.285, "structure_is_from": "our own calculations"}, {"formula": "Zr2CN", "space_group": "I4_1/amd", "share_of_atoms": 0.333, "formation_energy_eV_per_atom": -1.534, "structure_is_from": "our own calculations"}], "energy_above_that_mixture_meV_per_atom": -3}, "notes_on_the_results": {"notes": ["Through its 4 C and 2 N, each Zr shares edges with 12 Zr, and corners with 6 Zr (Zr–C/N–Zr 180°).", "The relaxed crystal is itself among the listed phases, one from OQMD.", "No lower state came from starting with parallel spins."]}, "run_times": {"relaxation_and_ground_state": ["The learned potential PET-MAD, first guess at the structure, which DFT may not use (12 atoms): 13 s on 4 vCPUs (AMD EPYC).", "r²SCAN single point, 2 runs (12 atoms): 10 s (6×6×6 k-mesh, light settings) and 15 s (4×4×4 k-mesh, spin-polarised) on 4 vCPUs (AMD EPYC).", "r²SCAN single point, 3 runs (12 atoms): from 7 s (6×6×6 k-mesh, spin-polarised, light settings) to 11 s (576 k-points) on 16 vCPUs (AMD EPYC), summing to 26 s.", "r²SCAN relaxation (12 atoms, 294 k-points, 5 steps): 13 s on 16 vCPUs (AMD EPYC).", "r²SCAN single point with band energies (12 atoms, 288 k-points, bands at 454 k-points): 25 s on 16 vCPUs (AMD EPYC).", "Together these used 20 vCPU-minutes."]}}